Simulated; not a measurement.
{"formula": "Sr2Pd2Bi", "space_group": "Immm", "property": "orbital make-up of the electronic states", "method": {"name": "r²SCAN+rVV10, with Löwdin's projections of the states", "program": "our DFT code", "known_error": "In our tests on 61 crystals, our DFT code and VASP agreed within 0.05 eV on a centre and 1 point on a share nine times in ten, but another choice of orbitals often changes a share by 10 to 60% of itself, and typically moves a centre by 0.1 eV, or by 0.3 for an early metal's d and 0.7 for a metal's p."}, "notes": ["Our DFT code projects the states on free atoms' orbitals, made orthogonal by Löwdin's method, and our own script averages over energy, so counts and shares are approximate.", "A shell's centre is the mean energy of the middle 80% of its filled states, over all its element's atoms, and its marks are the means around their 10% and 90% points. Its count includes its share of the bonds, so a formally empty shell has one too.", "Energies are from the Fermi level, and states are counted down to −12 eV, or −17 for Bi 6s and Bi 6p. A shell may have gaps between its marks, so its centre is a mean and needn't be a level. Weight in a distant band can pull a mark far out, and the centre too.", "Densities of states are of both spins, and are converged to about 5%, except beside narrow peaks and in dips. Those at the Fermi level are averaged over about 0.1 eV, so beside a steep edge they take in its tail.", "The rest of the states lies in shells that aren't named, such as most elements' outer s, or in no orbital, as between the atoms. Most metals' empty p shells aren't projected on, so their neighbours' counts and shares take in part of that weight.", "The empty d shell of Sr is projected on for the shares, and not for the counts.", "The d shell of Sr is wide enough to take in part of the neighbours' states, so its weight at the Fermi level can be too high.", "These states are calculated without spin–orbit coupling, which would split Bi 6p."], "structure": {"cell": {"a": 4.678, "b": 6.075, "c": 9.053}, "sites": [["Sr", "4i", 0, 0, 0.2962], ["Pd", "4g", 0, 0.2768, 0], ["Bi", "2b", 0, 0.5, 0.5]], "relaxed_in": "r²SCAN+rVV10", "starting_structure": "a calculated one from the Alexandria database"}, "values": {"filled_shells": {"Pd 4d": {"electrons_per_atom": 9.6, "centre_eV": -2.65, "lower_mark_eV": -3.6, "upper_mark_eV": -1.5}, "Bi 6s": {"electrons_per_atom": 1.8, "centre_eV": -11.1, "lower_mark_eV": -11.3, "upper_mark_eV": -6.8}, "Bi 6p": {"electrons_per_atom": 4.2, "centre_eV": -2.58, "lower_mark_eV": -4.4, "upper_mark_eV": -0.6}}, "states_at_the_fermi_level_per_eV_per_atom": 0.43, "mean_states_per_eV_per_atom_in_ranges_from_the_fermi_level": {"−1.5 to 0 eV": 0.58, "−0.3 to 0 eV": 0.4, "0 to 0.3 eV": 0.33, "0 to 1.5 eV": 0.36}, "shares_at_the_fermi_level_percent": {"Pd 4d": 31, "Bi 6p": 27, "Sr 4d": 23, "Bi 6s": 1, "the rest": 17}, "states_at_the_fermi_level_per_eV_per_atom_of_its_element": {"Sr 4d": 0.25, "Pd 4d": 0.34, "Bi 6s": 0.03, "Bi 6p": 0.59}}, "ground_state": {"method": "r²SCAN+rVV10", "program": "our DFT code", "energy_above_hull_meV_per_atom": 58, "magnetic_order": "none"}, "notes_on_the_results": {"notes": ["Within 1.5 eV of the Fermi level the density of states, per eV and atom and averaged over about 0.1 eV, is highest (0.97) at −1.00 eV. Within 1.5 eV of the Fermi level it is lowest (0.17) at +0.65 eV."]}, "run_times": {"this_property": ["Our DFT code, r²SCAN+rVV10 single point with density of states, 2 runs (5 atoms, 10×10×10 k-mesh, 18×18×18 k-mesh for the density of states): 28 to 29 s each on 16 vCPUs (AMD EPYC).", "Of these, the runs added for the analysis of the shells (methods run: r²SCAN+rVV10) used 7.7 vCPU-minutes.", "Of these, the runs added for the analysis of the Fermi level (methods run: r²SCAN+rVV10) used 7.5 vCPU-minutes.", "A calculation may also rest on runs that weren't added for it."]}}